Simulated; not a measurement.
{"formula": "Gd2Zr2O7", "space_group": "P2_1/c", "property": "band gap", "method": {"name": "HSE06, without phonons or spin–orbit coupling", "program": "dft", "known_error": "In our tests on crystals other than halides to which it gave 4 to 6 eV, HSE06 missed 14 measured band gaps by 0.4 eV on average, nearly always too narrow, and 28 edges of absorption by as much, either way."}, "notes": ["The least direct gap is taken within one spin.", "HSE06's band edges were sought on its k-mesh, at points where the ground state's bands lie at or near their edges, and where its own levels pointed to a narrower gap. So a place that symmetry doesn't fix is usually taken from those bands, and is only rough.", "HSE06 with spin–orbit coupling isn't set up here for magnets.", "Coordinates of k are in the reciprocal axes of the conventional cell.", "The remaining notes are on the crystal's structure and ground state.", "r²SCAN can choose the wrong magnetic order, or give one to a crystal that really has none."], "caution": "The crystal's structure or ground state is in some doubt; see the notes after the results.", "structure": {"cell": {"a": 7.233, "b": 6.78, "c": 12.784, "beta": 105.23}, "sites": [["Gd", "4e", 0.0299, 0.0926, 0.3591], ["Gd", "4e", 0.1795, 0.1379, 0.1111], ["Zr", "4e", 0.3071, 0.5889, 0.3884], ["Zr", "4e", 0.4414, 0.6083, 0.1066], ["O", "4e", 0.0655, 0.7366, 0.8287], ["O", "4e", 0.0873, 0.0853, 0.9212], ["O", "4e", 0.1812, 0.052, 0.5425], ["O", "4e", 0.2975, 0.1403, 0.2951], ["O", "4e", 0.3106, 0.596, 0.232], ["O", "4e", 0.4088, 0.5797, 0.5759], ["O", "4e", 0.453, 0.6592, 0.9394]], "relaxed_in": "r²SCAN", "starting_structure": "a calculated one from the Alexandria database"}, "values": {"band_gap_eV": 5.48, "gap_type": "indirect", "valence_top_at": "near k = (0.25, 0, 0)", "conduction_bottom_at": "near k = (0.5, 0.29, −0.02)", "least_direct_gap_eV": 5.52, "least_direct_gap_at": "near k = (0.35, 0.24, −0.17)", "band_gap_with_spin_orbit_eV": null}, "ground_state": {"method": "r²SCAN", "program": "dft", "energy_above_hull_meV_per_atom": 98, "band_gap_eV": 4.31, "magnetic_order": "ferrimagnetic", "kind_of_order_is_decided_in_this_method": false}, "notes_on_the_results": {"notes": ["Both edges belong to the spin of the positive moments.", "The remaining notes are on the crystal's structure and ground state.", "Another structure of this formula, one from the Materials Project in space group Fd-3m, lies 79 meV per atom below the crystal.", "The magnetic order is undecided, since the lowest states are too close to rank with confidence. Its opposed Gd moments are equal, as in an antiferromagnet, and it counts as ferrimagnetic only because no symmetry relates their sites."]}, "run_times": {"this_property": ["HSE06 single point with band energies (44 atoms, 12 k-points, bands at 9 k-points, spin-polarised): 56 s on 32 vCPUs (AMD EPYC)."]}}